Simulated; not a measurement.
{"formula": "BaMoOF4", "space_group": "Pbcm", "property": "dielectric response", "method": {"name": "r²SCAN+U (U = 2.7 eV on Mo) finite displacements for the vibrations and the Born charges, by forces and Berry phases, and HSE06 perturbation theory for the electronic permittivity, at 0 K, in its magnetic order", "program": "dft", "known_error": "In our tests of this method on magnetic insulators in which HSE06 gave a value, most of them with a U, the electronic permittivity was typically 5% from the measured one (12 crystals, whose mean errors reached 10%), and the static one typically 7% (15, many measured at room temperature, whose mean errors reached 21%), but no tested crystal had a moment on a 4d or 5d metal."}, "notes": ["Perturbation theory here doesn't take r²SCAN with spin, so the electronic permittivity is HSE06's, on the same structure.", "The indices and the reflectance, at normal incidence, hold well below the gap and above the vibrations, and the polarisability is by Clausius and Mossotti's relation. A single permittivity is a mean over directions, and the single index and the reflectance follow from the mean electronic permittivity. The principal indices are listed lowest first, and the birefringence is their spread.", "Tensors have x along a and y in the plane of a and b, and a Born tensor is that of the atom at its site's listed position, with a row for each direction of the field. An element's sites are numbered in the structure's order.", "The listed frequencies are harmonic, at Γ and transverse, with each degenerate set given once. Stability away from Γ wasn't calculated.", "The remaining notes are on the crystal's structure and ground state.", "The gap in r²SCAN+U may be too narrow, but a U on Mo or W can also open a gap in a crystal that is really a metal.", "r²SCAN+U can choose the wrong magnetic order, or give one to a crystal that really has none."], "caution": "Some of these results are doubtful; see the notes after them.", "values": {"static_permittivity": 12.0, "electronic_permittivity": 3.81, "ionic_permittivity": 8.23, "refractive_index": 1.95, "principal_refractive_indices": [1.598, 1.731, 2.422], "birefringence": 0.824, "reflectance_below_the_gap": 0.104, "electronic_polarisability_Å3_per_formula_unit": 12.0, "static_permittivity_tensor": [[8.56, 0, 0], [0, 10.5, 0], [0, 0, 17.1]], "electronic_permittivity_tensor": [[2.55, 0, 0], [0, 3.0, 0], [0, 0, 5.87]], "born_charges_e": [{"site": "Ba", "mean": 2.81, "tensor": [[2.74, 0.07, 0], [0.1, 3.07, 0], [0, 0, 2.61]]}, {"site": "Mo", "mean": 3.74, "tensor": [[3.33, 0.06, 0], [-0.03, 3.68, 0], [0, 0, 4.19]]}, {"site": "O", "mean": -1.56, "tensor": [[-1.06, 0, 0], [0, -1.03, 0.11], [0, -2.22, -2.58]]}, {"site": "F1", "mean": -1.2, "tensor": [[-1.29, -0.43, 0], [-0.66, -1.43, 0], [0, 0, -0.87]]}, {"site": "F2", "mean": -1.05, "tensor": [[-1.64, -0.75, 0], [-0.44, -0.91, 0], [0, 0, -0.6]]}, {"site": "F3", "mean": -1.37, "tensor": [[-1.04, 0.25, 0.36], [0.39, -1.69, -0.57], [0.5, -0.6, -1.37]]}], "infrared_active_frequencies_cm-1": [60, 60, 78, 93, 98, 104, 109, 130, 152, 159, 171, 174, 198, 219, 228, 233, 238, 260, 288, 322, 370, 408, 450, 454, 460, 486, 504, 513, 544, 651, 686], "permittivity_that_each_adds": [0.38, 1.26, 1.01, 1.19, 0.43, 0.61, 0.13, 0.94, 0.32, 0.06, 0.18, 0.0, 0.0, 0.0, 0.02, 0.06, 0.05, 0.03, 0.25, 0.0, 0.0, 0.35, 0.02, 0.18, 0.1, 0.17, 0.08, 0.07, 0.06, 0.27, 0.0], "other_optical_frequencies_cm-1": [39, 42, 54, 56, 68, 71, 82, 88, 91, 95, 95, 98, 101, 105, 121, 125, 134, 144, 151, 158, 175, 183, 183, 209, 213, 218, 238, 240, 245, 249, 253, 254, 263, 281, 301, 339, 350, 371, 437, 438, 442, 448, 466, 482, 491, 510, 549, 566, 651, 688], "highest_polar_longitudinal_frequency_cm-1": 701}, "structure": {"cell": {"a": 5.198, "b": 14.048, "c": 5.72}, "sites": [["Ba", "4d", 0.2401, 0.0917, 0.25], ["Mo", "4d", 0.1889, 0.8246, 0.25], ["O", "4c", 0.9493, 0.25, 0], ["F", "4d", 0.1135, 0.4181, 0.25], ["F", "4d", 0.4817, 0.2509, 0.25], ["F", "8e", 0.3329, 0.5796, 0.5173]], "relaxed_in": "r²SCAN+U (U = 2.7 eV on Mo)", "starting_structure": "a guess, made by putting other elements into another crystal's structure, and relaxing or resizing it with learned potentials"}, "ground_state": {"method": "r²SCAN+U", "program": "dft", "energy_above_hull_meV_per_atom": 0, "magnetic_order": "ferromagnetic", "kind_of_order_is_decided_in_this_method": false}, "notes_on_the_results": {"notes": ["Of the 8.23 that the ions add to the mean permittivity, 1.26 comes from the vibration at 60 cm⁻¹ (kinetic energy 43% F, 34% Ba, 12% O and 11% Mo), 1.19 from that at 93 cm⁻¹ (59% Ba, 18% Mo and 17% F) and 1.01 from that at 78 cm⁻¹ (83% F and 14% O). The lowest vibration that adds 0.1 or more is at 60 cm⁻¹ (66% Ba, 22% F and 11% Mo), and adds 0.38. The polar vibrations' mean frequency, weighted by what each adds and taken over inverse squares, is 92 cm⁻¹.", "The lowest optical vibration's kinetic energy is 39% Ba, 33% Mo and 23% F, and the highest one's 95% O.", "Where the gap without exact exchange is narrow or closed, as it is here, HSE06's electronic permittivity can be far off.", "The structure's symmetry forbids piezoelectricity.", "For comparison, the crystal was relaxed again and calculated wholly in PBEsol, with a U of 4.38 eV on Mo. Its volume there is 0.6% smaller. Its gap on the k-mesh is then 1.28 eV. That gives a mean electronic permittivity of 3.76 and a static one of 13.8, with the lowest vibration at 34 cm⁻¹. That relaxation, and any run in PBEsol with phonons or Berry phases, count in this record's times, but not in its values.", "The remaining notes are on the crystal's structure and ground state.", "The magnetic order is undecided, since the lowest states are too close to rank with confidence."]}, "run_times": {"this_property": ["r²SCAN+U finite-difference Γ-point phonons with their ground state, 2 runs (28 atoms, spin-polarised): 12 min (60 k-points) and 75 min (240 k-points) on 16 vCPUs (Intel Xeon).", "r²SCAN+U single point with Berry-phase polarisation, 26 runs (28 atoms, 147 k-points, spin-polarised): 33 s to 4.5 min each on 16 vCPUs, summing to 53 min.", "HSE06 single point (28 atoms, 24 k-points, spin-polarised): 9.3 min on 16 vCPUs (Intel Xeon).", "HSE06 DFPT permittivity and Born charges with their ground state (28 atoms, 24 k-points, further k-points of its own for the field's response, spin-polarised): 23 min on 32 vCPUs (Intel Xeon).", "PBEsol+U single point, 2 runs (28 atoms, 24 k-points, spin-polarised): 30 to 38 s each on 4 vCPUs (Intel Xeon).", "PBEsol+U single point (28 atoms, 100 k-points, spin-polarised): 27 s on 16 vCPUs (Intel Xeon).", "PBEsol+U search for the lowest filling of the orbitals (28 atoms, 9 k-points, spin-polarised, light settings): 5.5 min on 4 vCPUs (Intel Xeon).", "PBEsol+U relaxation (28 atoms, 24 k-points, spin-polarised, 6 steps): 20 s on 16 vCPUs (Intel Xeon).", "PBEsol+U single point with band energies, 2 runs (28 atoms, 100 k-points, spin-polarised): 30 s (bands at 19 k-points) and 43 s (bands at 60 k-points) on 16 vCPUs (Intel Xeon).", "PBEsol+U DFPT Γ-point phonons, permittivity and Born charges with their ground state (28 atoms, 60 k-points, further k-points of its own for the field's response, spin-polarised): 4.7 min on 16 vCPUs (Intel Xeon).", "PBEsol+U DFPT Γ-point phonons with their ground state (28 atoms, 240 k-points, spin-polarised): 7.7 min on 16 vCPUs (AMD EPYC).", "Together these used 57 vCPU-hours."]}}